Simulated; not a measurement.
{"formula": "CsRb2Sn2F7", "space_group": "C2/m", "property": "effective masses", "method": {"name": "r²SCAN without spin–orbit coupling or phonons, as the bare bands' conductivity masses, averaged over each edge's carriers at 300 K", "program": "The DFT code and BoltzTraP2 26.3.1", "known_error": "In our tests against HSE06 with spin–orbit coupling, r²SCAN's mean masses were 8% off for the electrons of 12 semiconductors and 13% off for the holes of nine, which were mostly too light."}, "notes": ["A carrier's mass is the harmonic mean over directions.", "The distance to the next band is the least at one k-point, among the states within 0.1 eV of the edge.", "Coordinates of k are in the reciprocal axes of the conventional cell.", "The remaining notes are on the crystal's structure and ground state.", "The gap of a halide in r²SCAN is typically 25 to 35% too narrow, by our tests."], "values": {"electron_mass_mₑ": 0.76, "electron_masses_by_direction_mₑ": {"at 3° from c": 0.53, "along b": 0.93, "at 3° from the normal to the bc plane": 1.0}, "electron_density_of_states_mass_mₑ": 0.78, "effective_density_of_conduction_states_at_300_K_per_cm3": 1.7e+19, "conduction_bottom_at": "Γ", "distance_to_the_next_conduction_band_eV": 1.36, "hole_mass_mₑ": 1.5, "hole_masses_by_direction_mₑ": {"along b": 1.2, "at 2° from a": 1.2, "at 2° from the normal to the ab plane": 3.1}, "hole_density_of_states_mass_mₑ": 1.5, "effective_density_of_valence_states_at_300_K_per_cm3": 4.5e+19, "valence_top_at": "zone-boundary point k = (0, 1, 0)", "distance_to_the_next_valence_band_eV": 0.45}, "structure": {"cell": {"a": 6.766, "b": 7.392, "c": 11.339, "beta": 104.57}, "sites": [["Cs", "2a", 0, 0, 0], ["Rb", "4i", 0.1364, 0, 0.3562], ["Sn", "4i", 0.4288, 0, 0.7906], ["F", "2b", 0, 0.5, 0], ["F", "4i", 0.2445, 0, 0.6003], ["F", "8j", 0.2177, 0.1911, 0.8096]], "relaxed_in": "r²SCAN", "starting_structure": "a calculated one from the Alexandria database"}, "ground_state": {"method": "r²SCAN", "program": "dft", "energy_above_hull_meV_per_atom": 57, "magnetic_order": "none"}, "run_times": {"this_property": ["r²SCAN single point with band energies, 5 runs (12 atoms, 45 k-points): from 5 s (bands at 57 k-points) to 32 s (bands at 320 k-points) on 16 vCPUs (Intel Xeon), summing to 89 s.", "BoltzTraP2, band interpolation and Boltzmann transport (12 atoms, 2 bands, 573 irreducible k-points): 5 s on 4 vCPUs (AMD EPYC).", "Together these used 24 vCPU-minutes."]}}